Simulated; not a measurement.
{"series": "The size of Fe on a site of Ta in metals", "what_changes": "the host", "about": "These values are gathered from the members' own records, and the series may have further members that aren't given here. A pair of members is compared in the methods that have both. The methods disagree on it if two put it in opposite orders, each by more than any stated margin, and it's otherwise too close to tell if one is within that margin. Signs are counted likewise. A percentage is null where the mean size is within the margin. Agreement between methods doesn't show that they're right.", "quantities": [{"quantity": "the relaxation volume, in Å³", "methods_and_checks": ["Plane-wave PAW DFT, from supercells' stresses, with each method on its own lattice. On about 4×4×4 k-points the main method (PBEsol, or RPBE in Fe, Co and Ni) missed 63 measured volumes of solutes and vacancies in elemental metals by just over 25% of their mean size on average, with every clear sign right, which narrowly fails a mark that was set beforehand. It was worst in iron and for both vacancies that were checked, whose contractions came out about twice the measured ones. No compound was checked. The series' departures from straight lines depend on the k-mesh, and are unsure."], "members": [{"member": "WC-type TaN", "PBEsol": -3.2, "r²SCAN": -2.7, "RPBE": -2.8}, {"member": "rock-salt TaC", "PBEsol": -2.5, "r²SCAN": -1.6, "RPBE": -1.9}], "agreement": {"margin": 0.7, "all methods": {"on_each_member's_sign": {"agree": 2, "disagree": 0}, "on_each_pair's_order": {"agree": 0, "disagree": 0, "too_close_to_tell": 1}}, "r²SCAN against PBEsol": {"on_each_member's_sign": {"agree": 2, "disagree": 0}, "on_each_pair's_order": {"agree": 0, "disagree": 0, "too_close_to_tell": 1}, "mean_difference": 0.7, "mean_absolute_difference_as_percent_of_the_mean_size": 24.6, "mean_absolute_difference_in_changes_between_members_as_percent_of_their_mean_size": 57.1}, "RPBE against PBEsol": {"on_each_member's_sign": {"agree": 2, "disagree": 0}, "on_each_pair's_order": {"agree": 0, "disagree": 0, "too_close_to_tell": 1}, "mean_difference": 0.5, "mean_absolute_difference_as_percent_of_the_mean_size": 17.5, "mean_absolute_difference_in_changes_between_members_as_percent_of_their_mean_size": 28.6}}}]}